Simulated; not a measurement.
{"formula": "Zr3O3N2", "space_group": "Cm", "property": "Seebeck coefficient against doping and temperature", "of": {"carriers": "holes"}, "method": {"name": "Boltzmann equation at a constant relaxation time, on HSE06's bands with spin–orbit coupling, as our own script fitted them to its levels and r²SCAN's", "program": "The DFT code and BoltzTraP2 26.3.1", "known_error": "In our only tests with gaps over 1 eV in r²SCAN, on three oxides and TiCoSb, whose gaps reach 2.2 eV, it fell short of all 14 measured coefficients, typically by a third. Our checks add no k-points between the lines that a note describes, so a value can occasionally be off by several times what they show, above all where many bands cross near an edge, as in a supercell."}, "notes": ["Each mass is that of one parabolic band with as many holes and the same conductivity or Seebeck coefficient.", "While one sign of carrier conducts, the coefficient depends on how the relaxation time changes with energy, and not on its length. The second set of values has scattering in proportion to the density of states, which in doped crystals missed measurements by more, nearly always falling short, and sometimes had the wrong sign.", "Doping only moves the Fermi level in the static crystal's bands, which is crude at 10²¹ per cm³. Phonon drag and polarons are left out, and whether the crystal can be so doped or so heated isn't calculated.", "The remaining notes are on the crystal's structure and ground state.", "The gap in r²SCAN is typically 20 to 30% too narrow, by our tests."], "caution": "Some of these results are doubtful; see the notes after them.", "values": {"net_doping_per_cm3": [1e+18, 1e+19, 1e+20, 1e+21], "seebeck_coefficient_microvolt_per_K": {"300 K": [702, 504, 308, 119], "600 K": [762, 564, 366, 168], "900 K": [795, 596, 398, 200]}, "seebeck_coefficient_with_scattering_by_density_of_states_microvolt_per_K": {"300 K": [642, 445, 258, 118], "600 K": [740, 542, 345, 154], "900 K": [782, 584, 386, 191]}, "seebeck_coefficient_by_axis_microvolt_per_K": {"best conducting": {"300 K": [706, 508, 312, 120], "600 K": [762, 563, 365, 165], "900 K": [792, 594, 395, 196]}, "second": {"300 K": [641, 443, 248, 78], "600 K": [771, 573, 378, 221], "900 K": [841, 643, 446, 256]}, "third": {"300 K": [674, 476, 282, null], "600 K": [782, 584, 386, 186], "900 K": [802, 604, 405, 205]}}, "conductivity_over_relaxation_time_1e18_per_ohm_m_s": {"300 K": [0.018, 0.18, 1.7, 16], "600 K": [0.015, 0.15, 1.5, 14], "900 K": [0.013, 0.13, 1.3, 12]}, "conductivity_over_relaxation_time_by_axis_1e18_per_ohm_m_s": {"best conducting": {"300 K": [0.048, 0.48, 4.8, 46], "600 K": [0.042, 0.42, 4.2, 39], "900 K": [0.036, 0.36, 3.6, 34]}, "second": {"300 K": [0.003, 0.03, 0.28, 1.6], "600 K": [0.002, 0.02, 0.2, 1.8], "900 K": [0.002, 0.02, 0.2, 2.0]}, "third": {"300 K": [0.0013, 0.012, 0.12, null], "600 K": [0.0011, 0.011, 0.11, 1.0], "900 K": [0.00098, 0.0098, 0.098, 0.92]}}, "fermi_level_below_the_valence_band_top_eV": {"300 K": [-0.14, -0.08, -0.02, 0.06], "600 K": [-0.34, -0.22, -0.1, 0.04], "900 K": [-0.56, -0.38, -0.2, 0.0]}, "conductivity_mass_in_electron_masses": {"300 K": [1.6, 1.6, 1.6, 1.7], "600 K": [1.9, 1.9, 1.9, 2.0], "900 K": [2.2, 2.2, 2.2, 2.3]}, "seebeck_mass_in_electron_masses": {"300 K": [5.0, 5.0, 5.0, 4.5], "600 K": [4.0, 4.0, 4.0, 3.6], "900 K": [3.4, 3.4, 3.4, 3.2]}, "highest_power_factor_over_relaxation_time_1e10_W_per_m_K2_s": {"300 K": 26, "600 K": 40, "900 K": 48}, "doping_at_that_power_factor_per_cm3": {"300 K": 5e+20, "600 K": 8e+20, "900 K": 1e+21}, "seebeck_coefficient_at_that_power_factor_microvolt_per_K": {"300 K": 169, "600 K": 184, "900 K": 200}, "gap_of_these_bands_eV": 3.87}, "structure": {"cell": {"a": 10.599, "b": 4.053, "c": 10.655, "beta": 90.39}, "sites": [["Zr", "2a", 0, 0, 0], ["Zr", "2a", 0.0025, 0, 0.3707], ["Zr", "2a", 0.0473, 0, 0.6823], ["Zr", "2a", 0.665, 0, 0.1903], ["Zr", "2a", 0.7147, 0, 0.4939], ["Zr", "2a", 0.7173, 0, 0.8711], ["O", "2a", 0.5504, 0, 0.0058], ["O", "2a", 0.6104, 0, 0.6866], ["O", "2a", 0.8093, 0, 0.046], ["O", "2a", 0.8124, 0, 0.3187], ["O", "2a", 0.8975, 0, 0.8155], ["O", "2a", 0.9018, 0, 0.5503], ["N", "2a", 0.0934, 0, 0.1785], ["N", "2a", 0.1531, 0, 0.8607], ["N", "2a", 0.1578, 0, 0.516], ["N", "2a", 0.5596, 0, 0.3595]], "relaxed_in": "r²SCAN", "starting_structure": "a calculated one from the Materials Project"}, "ground_state": {"method": "r²SCAN", "program": "dft", "energy_above_hull_meV_per_atom": 3, "magnetic_order": "none"}, "notes_on_the_results": {"notes": ["The bands are r²SCAN's, corrected by a fit to HSE06's own levels at 41 k-points. Near the edges the fit misses a point that is left out of it by about 5 meV, on average.", "The bands have a gap of 3.87 eV, against a gap of 3.07 eV in r²SCAN with spin–orbit coupling.", "Within 0.3 eV of their top, the valence bands have maxima at a point near k = (0, 0.19, 0.5) (2 valleys, with one spin), at a point near k = (0, 0.19, 0.5) (2 valleys, with one spin, 0.03 eV lower), at a point near k = (0.12, 0.23, −0.47) (2 valleys, with one spin, 0.18 eV lower), at Γ (one valley, 0.19 eV lower) and further off at other points. Here k is in the reciprocal axes of the conventional cell. Valleys with a barrier of under 15 meV between them count as one. Where the coupling parts the spins, a valley that is named for a point may lie beside it. Where two bands cross, the interpolation can make the crossing look like a valley.", "The sums count the calculated bands' states within 1.2 eV of the band edges, with BoltzTraP2's limit on the Fermi function's argument (fd._FD_XMAX) set to 60. For the second set, our script finds the mean squared velocity at each energy in bins of 0.005 meV, on up to eight randomly shifted k-meshes.", "BoltzTraP2 interpolated the bands from 1,944 k-points that symmetry leaves distinct, and misses further points near the edges by about 1 meV. The crystal's lattice planes lie up to 10.7 Å apart, so each k-point near a band edge was put on a line of 16 across the zone, at right angles to those planes. As a check, the sums were repeated with lines of half as many, and with a Fourier series that is smoother from one line to the next, each time with other random shifts. That changes the given tables of Seebeck coefficients and conductivities by 1% or less, with a coefficient's size taken as at least 86 μV/K and at most 500. The values along an axis are null wherever it conducts under 2% as well as the best, since the fit's errors of a few meV can exceed the bands' own dispersion along it.", "The values without an axis are for grains of all orientations side by side. In so low a symmetry the axes are the conductivity's principal ones, which are found anew at each doping and temperature. It can conduct under 5% as well along the second and along the third as it does at best, so the coefficient there is of little use.", "The highest power factor is sought among the dopings of 10¹⁷ to 10²¹ per cm³ that give the coefficient the carriers' own sign, and leave the Fermi level within 0.5 eV of the gap. At 900 K it is still rising at one of those limits."]}, "run_times": {"this_property": ["r²SCAN+SOC single point with band energies, 23 runs (16 atoms, 48 k-points): from 15 s (bands at 6 k-points) to 5.5 min (bands at 106 k-points) on 16 vCPUs, summing to 42 min.", "Gaussian-process model of a hybrid's correction to the bands, 3 runs: 2 to 4 s each on 4 vCPUs (AMD EPYC), summing to 10 s.", "HSE06+SOC single point with band energies, 2 runs (16 atoms, 24 k-points, light settings): 4.6 min (bands at 12 k-points) and 6.4 min (bands at 18 k-points) on 16 vCPUs (AMD EPYC).", "BoltzTraP2, band interpolation and Boltzmann transport, 3 runs (16 atoms, 20 bands): from 34 s (980 irreducible k-points) to 62 s (1,944 irreducible k-points) on 4 vCPUs, summing to 2.3 min.", "BoltzTraP2, band interpolation and search for valleys (16 atoms, 20 bands, 470 irreducible k-points): 6 s on 4 vCPUs (AMD EPYC).", "Together these used 14 vCPU-hours."]}}